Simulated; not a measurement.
{"formula": "Ga2ZrBr4Cl2", "space_group": "C2/m", "property": "electric field gradients and quadrupole couplings", "method": {"name": "r²SCAN+rVV10", "program": "dft", "known_error": "In our tests on 74 crystals, 83 quadrupole couplings of various elements lay typically 10% from the measured ones, and within 25% four times in five, though small ones can be far off."}, "notes": ["The gradients are for atoms at rest. Vzz is the tensor's principal value of largest size. A coupling is the size of eQVzz/h, for the isotope's tabulated quadrupole moment Q (Stone, IAEA, INDC(NDS)-0833, 2021).", "The remaining notes are on the crystal's structure and ground state.", "The gap of a halide in r²SCAN+rVV10 is typically 25 to 35% too narrow, by our tests."], "caution": "Some of these results are doubtful; see the notes after them.", "values": {"sites": {"Ga": {"Vzz_1e21_V_per_m2": -2.05, "asymmetry": 0.98, "isotope": "69Ga", "quadrupole_coupling_size_MHz": 8.46, "highest_NQR_line_MHz": 4.86}, "Zr": {"Vzz_1e21_V_per_m2": -4.86, "asymmetry": 0.29, "isotope": "91Zr", "quadrupole_coupling_size_MHz": 20.7, "highest_NQR_line_MHz": 6.1}, "Br": {"Vzz_1e21_V_per_m2": -10.7, "asymmetry": 0.34, "isotope": "79Br", "quadrupole_coupling_size_MHz": 80.1, "highest_NQR_line_MHz": 40.8}, "Cl": {"Vzz_1e21_V_per_m2": 6.59, "asymmetry": 0.25, "Vzz_axis": "towards a neighbouring Zr", "isotope": "35Cl", "quadrupole_coupling_size_MHz": 13.0, "highest_NQR_line_MHz": 6.58}}}, "structure": {"cell": {"a": 12.081, "b": 7.354, "c": 6.222, "beta": 101.63}, "sites": [["Ga", "4i", 0.2848, 0, 0.7699], ["Zr", "2a", 0, 0, 0], ["Br", "8j", 0.101, 0.2498, 0.8033], ["Cl", "4i", 0.1616, 0, 0.3082]], "relaxed_in": "r²SCAN+rVV10", "starting_structure": "a calculated one from the Alexandria database"}, "ground_state": {"method": "r²SCAN+rVV10", "program": "dft", "energy_above_hull_meV_per_atom": 65, "magnetic_order": "none"}, "notes_on_the_results": {"notes": ["By Löwdin's projections, Cl's p orbital along the axis of Vzz holds 1.71 electrons, and the two across it 1.85 each on average. These counts move charge from anions to cations, so they compare only between sites with like neighbours, and to about 0.03 electron. In our tests an imbalance of under 0.2 electron followed the gradient poorly.", "Where the asymmetry is near 1, Vzz's sign and axis say little.", "The remaining notes are on the crystal's structure and ground state.", "The crystal's relaxation moved far from the starting structure."]}, "run_times": {"this_property": ["r²SCAN+rVV10 single point with electric field gradients (9 atoms, 150 k-points): 24 s on 4 vCPUs (Intel Xeon).", "r²SCAN+rVV10 single point (9 atoms, 150 k-points): 41 s on 4 vCPUs (Intel Xeon).", "Together these used 4.3 vCPU-minutes."]}}